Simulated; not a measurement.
{"formula": "LaMg2InGa", "space_group": "I4mm", "property": "orbital make-up of the electronic states", "method": {"name": "r²SCAN, with Löwdin's projections of the states", "program": "our DFT code", "known_error": "In our tests on 61 crystals, our DFT code and VASP agreed within 0.05 eV on a centre and 1 point on a share nine times in ten, but another choice of orbitals often changes a share by 10 to 60% of itself, and typically moves a centre by 0.1 eV, or by 0.3 for an early metal's d and 0.7 for a metal's p."}, "notes": ["Our DFT code projects the states on free atoms' orbitals, made orthogonal by Löwdin's method, and our own script averages over energy, so counts and shares are approximate.", "A shell's centre is the mean energy of the middle 80% of its filled states, over all its element's atoms, and its marks are the means around their 10% and 90% points. Its count includes its share of the bonds, so a formally empty shell has one too.", "Energies are from the Fermi level, and states are counted down to −12 eV, or −17 for La 5d, In 5s, In 5p, Ga 4s and Ga 4p. A shell may have gaps between its marks, so its centre is a mean and needn't be a level. Weight in a distant band can pull a mark far out, and the centre too.", "Densities of states are of both spins, and are converged to about 5%, except beside narrow peaks and in dips. Those at the Fermi level are averaged over about 0.1 eV, so beside a steep edge they take in its tail.", "The rest of the states lies in shells that aren't named, such as most elements' outer s, or in no orbital, as between the atoms. Most metals' empty p shells aren't projected on, so their neighbours' counts and shares take in part of that weight.", "The d shell of La is wide enough to take in part of the neighbours' states, so its weight in the filled states and at the Fermi level can be too high.", "The f shell of La is empty in the free atom, so its count is mixed in from other states, and its weight in the filled states and at the Fermi level depends much on the projection.", "These states are calculated without spin–orbit coupling, which would split In 5p."], "values": {"filled_shells": {"La 5d": {"electrons_per_atom": 2.2, "centre_eV": -1.76, "lower_mark_eV": -5.8, "upper_mark_eV": -0.3}, "La 4f": {"electrons_per_atom": 0.1, "centre_eV": -1.22, "lower_mark_eV": -3.7, "upper_mark_eV": -0.2}, "In 5s": {"electrons_per_atom": 1.3, "centre_eV": -5.88, "lower_mark_eV": -7.5, "upper_mark_eV": -2.4}, "In 5p": {"electrons_per_atom": 2.9, "centre_eV": -1.97, "lower_mark_eV": -5.0, "upper_mark_eV": -0.5}, "Ga 4s": {"electrons_per_atom": 1.3, "centre_eV": -6.41, "lower_mark_eV": -7.7, "upper_mark_eV": -2.9}, "Ga 4p": {"electrons_per_atom": 3.0, "centre_eV": -1.93, "lower_mark_eV": -4.6, "upper_mark_eV": -0.6}}, "states_at_the_fermi_level_per_eV_per_atom": 0.31, "mean_states_per_eV_per_atom_in_ranges_from_the_fermi_level": {"−1.5 to 0 eV": 0.61, "−0.3 to 0 eV": 0.32, "0 to 0.3 eV": 0.32, "0 to 1.5 eV": 0.48}, "shares_at_the_fermi_level_percent": {"La 5d": 45, "In 5p": 23, "Ga 4p": 15, "La 4f": 4, "In 5s": 1, "Ga 4s": 1, "the rest": 11}, "states_at_the_fermi_level_per_eV_per_atom_of_its_element": {"La 5d": 0.69, "La 4f": 0.057, "In 5s": 0.014, "In 5p": 0.35, "Ga 4s": 0.014, "Ga 4p": 0.23}}, "structure": {"cell": {"a": 4.508, "c": 12.17}, "sites": [["La", "2a", 0, 0, 0], ["Mg", "4b", 0, 0.5, 0.2332], ["In", "2a", 0, 0, 0.3835], ["Ga", "2a", 0, 0, 0.6]], "relaxed_in": "r²SCAN", "starting_structure": "a calculated one from the Open Quantum Materials Database"}, "ground_state": {"method": "r²SCAN", "program": "our DFT code", "energy_above_hull_meV_per_atom": 4, "magnetic_order": "none"}, "notes_on_the_results": {"notes": ["Within 1.5 eV of the Fermi level the density of states, per eV and atom and averaged over about 0.1 eV, is highest (0.98) at the upper end of that range. Within 1.5 eV of the Fermi level it is lowest (0.30) at +0.05 eV."]}, "run_times": {"this_property": ["Our DFT code, r²SCAN single point with density of states (5 atoms, 9×9×9 k-mesh, 16×16×16 k-mesh for the density of states): 21 s on 16 vCPUs (AMD EPYC)."]}}